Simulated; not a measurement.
{"formula": "FeVO4", "space_group": "Pnc2", "property": "effective masses", "method": {"name": "r²SCAN+U without spin–orbit coupling or phonons, as the bare bands' conductivity masses, averaged over each edge's carriers at 300 K", "program": "The DFT code and BoltzTraP2 26.3.1", "known_error": "We have no test on magnets, whose masses depend strongly on the functional and the U."}, "notes": ["A carrier's mass is the harmonic mean over directions.", "The distance to the next band is the least at one k-point, among the states within 0.1 eV of the edge.", "The moments are held in their order, which a real crystal may have lost at 300 K. Another order, even of nearly the same energy, can halve or double a heavy mass.", "These masses can depend strongly on the U, and with the same U two codes differed by a quarter in one of our tests. Real carriers in such a crystal may hop as small polarons, which are left out.", "Coordinates of k are in the reciprocal axes of the conventional cell.", "The remaining notes are on the crystal's structure and ground state.", "In our tests on oxides, the gap in r²SCAN with a U missed measured ones by 0.5 eV on average, and was about as often too wide as too narrow.", "r²SCAN+U can choose the wrong magnetic order, or give one to a crystal that really has none."], "caution": "Some of these results are doubtful; see the notes after them.", "structure": {"cell": {"a": 4.815, "b": 4.469, "c": 5.604}, "sites": [["Fe", "2a", 0, 0, 0], ["V", "2b", 0.5, 0, 0.3571], ["O", "4c", 0.1881, 0.2143, 0.2801], ["O", "4c", 0.3429, 0.7465, 0.5428]], "relaxed_in": "r²SCAN+U (U = 2.5 eV on Fe and 1 eV on V)", "starting_structure": "a calculated one from the Open Quantum Materials Database"}, "values": {"electron_mass_mₑ": 2.5, "electron_masses_by_direction_mₑ": {"along a": 1.5, "along b": 2.5, "along c": 6.1}, "electron_density_of_states_mass_mₑ": 2.4, "effective_density_of_conduction_states_at_300_K_per_cm3": 9.2e+19, "conduction_bottom_at": "Γ", "distance_to_the_next_conduction_band_of_its_spin_eV": 0.09, "hole_mass_mₑ": 2.4, "hole_masses_by_direction_mₑ": {"along b": 2.0, "along c": 2.3, "along a": 3.0}, "hole_density_of_states_mass_mₑ": 4.5, "effective_density_of_valence_states_at_300_K_per_cm3": 2.4e+20, "valence_top_at": "near k = (0.3, 0.08, 0.5)", "distance_to_the_next_valence_band_of_its_spin_eV": 0.14}, "ground_state": {"method": "r²SCAN+U", "program": "dft", "energy_above_hull_meV_per_atom": 33, "magnetic_order": "antiferromagnetic"}, "notes_on_the_results": {"notes": ["HSE06 puts the valence top at zone-boundary point k = (0, 0.5, 0), so the holes' masses may differ from these.", "The remaining notes are on the crystal's structure and ground state.", "Another structure of this formula, a measured one (COD 1525160) in space group P-1, lies 33 meV per atom below the crystal."]}, "run_times": {"this_property": ["r²SCAN+U single point with band energies, 6 runs (12 atoms, 300 k-points, spin-polarised): from 12 s (bands at 1 k-point) to 40 s (bands at 320 k-points) on 16 vCPUs (AMD EPYC), summing to 2.8 min.", "BoltzTraP2, band interpolation and Boltzmann transport (12 atoms, 14 bands, 645 irreducible k-points): 14 s on 4 vCPUs (AMD EPYC).", "Together these used 46 vCPU-minutes."]}}